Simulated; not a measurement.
{"formula": "Li4SmDy3S8", "space_group": "R-3m", "property": "effective masses", "method": {"name": "r²SCAN without spin–orbit coupling or phonons, as the bare bands' conductivity masses, averaged over each edge's carriers at 300 K", "program": "Our DFT code and BoltzTraP2 26.3.1", "known_error": "We have no test with 4f electrons in the core, and in our tests against HSE06 with spin–orbit coupling, r²SCAN's mean masses were 8% off for the electrons of 12 semiconductors and 13% off for the holes of nine, which were mostly too light."}, "notes": ["A carrier's mass is the harmonic mean over directions.", "The distance to the next band is the least at one k-point, among the states within 0.1 eV of the edge.", "Real 4f levels, which are left out, can lie within the gap, and then take the place of a band edge.", "The calculated cell is nearly 4 copies of a smaller one. That folds the bands, so the next band can be the same one, brought from another wavevector.", "The remaining notes are on the crystal's structure and ground state.", "Sm and Dy are calculated as trivalent, with their 4f electrons held in the core, so those moments and levels are left out. Their PAW files are pslibrary's, regenerated with an added f projector that was set by agreement with VASP.", "Sm's empty 4f level may really lie below the conduction band, and narrow the gap.", "The gap in r²SCAN is usually too narrow, unless a real 4f level lies inside it."], "structure": {"cell": {"a": 7.854, "c": 18.536}, "sites": [["Li", "3a", 0, 0, 0], ["Li", "9e", 0.5, 0, 0], ["Sm", "3b", 0, 0, 0.5], ["Dy", "9d", 0.5, 0, 0.5], ["S", "6c", 0, 0, 0.2496], ["S", "18h", 0.1641, 0.8359, 0.083]], "relaxed_in": "r²SCAN", "starting_structure": "a calculated one from the Alexandria database"}, "values": {"electron_mass_mₑ": 0.51, "electron_masses_by_direction_mₑ": {"in the ab plane": 0.48, "along c": 0.6}, "electron_density_of_states_mass_mₑ": 0.98, "effective_density_of_conduction_states_at_300_K_per_cm3": 2.4e+19, "distance_to_the_next_conduction_band_eV": 0.0, "hole_mass_mₑ": 0.96, "hole_masses_by_direction_mₑ": {"in the ab plane": 2.2, "along c": 0.45}, "hole_density_of_states_mass_mₑ": 2.7, "effective_density_of_valence_states_at_300_K_per_cm3": 1.1e+20, "distance_to_the_next_valence_band_eV": 0.08}, "ground_state": {"method": "r²SCAN", "program": "our DFT code", "energy_above_hull_meV_per_atom": 2, "magnetic_order_without_4f_moments": "none"}, "notes_on_the_results": {"notes": ["Two bands meet at the conduction bottom, to within 5 meV."]}, "run_times": {"this_property": ["Our DFT code, r²SCAN single point with band energies, 2 runs (16 atoms, 3×3×3 k-mesh): 14 s (bands at 1 k-point) and 23 s (bands at 28 k-points) on 4 vCPUs (Intel Xeon).", "Our DFT code, r²SCAN single point with band energies, 5 runs (16 atoms, 3×3×3 k-mesh): from 16 s to 32 s (both of those: bands at 320 k-points) on 16 vCPUs (Intel Xeon), summing to 1.7 min.", "BoltzTraP2, band interpolation and Boltzmann transport (16 atoms, 6 bands, 513 irreducible k-points): 21 s on 4 vCPUs (AMD EPYC).", "Together these used 31 vCPU-minutes."]}}